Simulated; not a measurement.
{"material": "amorphous SiO₂/largely crystalline HfO₂ with an oxide layer of 50% Ba and 50% Dy", "family": "dipole layers between amorphous silica and largely crystalline hafnia", "design": {"dopant": "Dy", "codopant": "Ba", "share": 50}, "added_cations_1e14_per_cm2": {"Ba": 3.63, "Dy": 3.63}, "method": "Learned potentials made this structure. NEP89 quenched the two films, and PET-MAD relaxed them, and then, with every mass set to 25 u, melted the middle of the stack at 5000 K, held it at 3200 K for 4.5 ps, cooled it to 1400 K in 9 ps and then to 100 K, and relaxed it. r²SCAN in our DFT code at 500 eV (PAW, Γ point, dipole correction) then relaxed it for up to 12 steps, towards 0.12 eV/Å. Atoms tagged 0 stayed where the potentials put them, and those tagged 2 moved as one body. The undoped stacks' and crystalline oxides' values were calculated beforehand in our DFT code, with the same PAW files. A threshold shift is the vacuum step of a blank, which is the same stack with a layer of HfO₂, less this stack's. The learned potential is poor for open 4f shells, so it melted Y in place of Dy, and only the DFT relaxation tells the two apart. There Dy is trivalent, with its 4f electrons held in the core, so their levels are left out of the gap.", "check_against_measurements": "This method missed its check: for six elements, differences between mean shifts were 0.32 V off, where 0.25 was allowed and predicting no change gives 0.44. That supports a large change's direction, and not its size. The other quantities are unchecked. No measured shift was compared for Ba. Measured with Dy alone, in other stacks: about −0.25 V from a 1 nm cap, of which an unknown share reached the interface (Van Elshocht et al., Journal of Vacuum Science and Technology B 27, 209, 2009).", "limits": "There is no silicon channel, gate metal or fixed charge, and the layer was put at the interface by hand. The potentials have no explicit long-range electrostatics. PET-MAD's energies favour large dipoles more than r²SCAN's do, so it probably exaggerates differences between layers. The slab's free faces can set its gap. The melt's height is fixed by an assumed volume for each oxide, which the added thickness mostly repeats.", "note": "This is one small glass. Its step scatters from glass to glass by 0.6 to 1.2 V, depending on the layer, so only the mean of many is a prediction. A state's shares are as our DFT code divides it among the atoms, and another division would give other shares.", "caution": "Some of these results are doubtful; see the notes after them.", "zero_of_the_shifts": "The blank only adds HfO₂ to HfO₂, which should shift nothing, yet its vacuum step lies 0.26 ± 0.05 V from that of the stack with no layer, for an unknown cause. So the zero of these shifts is unsure by about that much, and those from the blank were mostly more negative than the measured ones.", "threshold_shift_of_all_cells_V": {"mean": -0.98, "standard_error": 0.08, "cells": 128, "mean_from_the_stack_with_no_layer": -0.715}, "r2SCAN": {"vacuum_step_hafnia_less_silica_eV": -0.94, "slab_gap_eV": 3.7, "highest_filled_state_shares": {"O": 0.95, "Si": 0.02, "Hf": 0.01, "Dy": 0.01, "Ba": 0.01}, "lowest_empty_state_shares": {"O": 0.41, "Si": 0.0, "Hf": 0.58, "Dy": 0.01, "Ba": 0.0}, "threshold_shift_V": -0.755, "largest_force_left_eV_per_angstrom": 0.103, "dopants": {"Ba": {"effective_coordination_number": 5.29, "oxygen_bond_angstrom": 2.756, "share_of_its_oxygens_on_Si": 0.37, "share_of_its_oxygens_on_Hf": 0.68}, "Dy": {"effective_coordination_number": 5.28, "oxygen_bond_angstrom": 2.261, "share_of_its_oxygens_on_Si": 0.29, "share_of_its_oxygens_on_Hf": 0.76}}, "Si_O_Si_bridges": 44, "oxygens_on_one_Si": 8, "O_O_bonds": 0}, "structure_from_the_learned_potentials": {"cell_angstrom": [10.5, 10.5, 30.0], "elements": "O O O O O Si Si O O O O O O O Si O O Si O O O Si Si Si Si O O Si O O O Si O Si O O O O O O O Si O O O Si O Si O O Si Si O O Si O Si O O Si Si O O O Si O Si O O Si O Si O O O O Hf Hf O Hf Hf O O O O O O O O Hf O O Hf Hf O Hf O Hf Hf O O O Hf O Hf Hf O Hf O Hf O O O O Hf O Hf Hf O Hf O Hf O Hf O O O O O O O O O O O O O O O Hf Hf Hf O O O O Dy Ba O O O O Ba Ba Dy Dy O O Dy Ba O O", "tags": "000100001100000111100001011101001111100100100110101111101101001110011110211212212211111222212122211111211222112122121222111211122212112221212112111111111111111111", "positions_angstrom": [[8.595, 2.858, 5.402], [7.49, 2.323, 7.712], [4.572, 2.184, 7.996], [5.96, 8.384, 12.707], [8.938, 7.068, 8.653], [7.246, 3.088, 6.303], [4.482, 1.883, 6.407], [7.182, 4.684, 6.585], [8.641, 1.169, 12.029], [2.277, 9.749, 10.822], [0.291, 10.341, 8.066], [3.583, 8.041, 5.95], [9.866, 8.601, 6.36], [5.073, 6.066, 6.514], [10.054, 2.414, 6.004], [10.446, 4.368, 11.58], [2.31, 5.551, 12.352], [3.925, 2.573, 9.393], [3.366, 4.126, 9.765], [5.875, 2.416, 5.723], [7.478, 7.368, 6.551], [3.532, 6.531, 6.554], [8.811, 2.454, 8.634], [3.491, 9.88, 14.833], [6.568, 6.095, 7.088], [8.714, 3.668, 9.679], [4.691, 9.205, 10.283], [4.76, 2.409, 11.949], [2.935, 6.519, 8.074], [4.566, 6.623, 11.29], [10.207, 0.818, 5.666], [3.209, 9.513, 6.537], [3.134, 1.123, 9.548], [9.814, 0.036, 12.033], [0.785, 0.749, 12.296], [3.414, 1.498, 12.174], [8.973, 1.14, 9.478], [2.65, 5.409, 5.74], [6.499, 6.269, 8.709], [5.178, 2.428, 10.406], [4.184, 0.282, 6.162], [2.167, 3.931, 6.281], [1.288, 5.938, 10.02], [8.343, 9.506, 8.179], [10.048, 2.59, 7.614], [7.696, 6.728, 9.682], [6.076, 1.939, 12.768], [9.527, 10.202, 9.076], [8.226, 5.805, 10.917], [0.786, 3.398, 5.578], [3.945, 5.537, 12.394], [2.34, 0.223, 12.146], [9.792, 9.648, 10.597], [2.798, 9.775, 13.337], [0.858, 5.758, 11.629], [2.064, 4.099, 7.915], [3.361, 9.974, 9.635], [6.184, 8.009, 19.101], [1.741, 9.798, 5.942], [8.882, 4.293, 11.156], [8.673, 8.107, 7.384], [3.147, 9.31, 8.14], [10.411, 6.768, 12.432], [4.414, 0.67, 14.964], [5.425, 8.071, 11.245], [3.262, 2.797, 5.876], [2.335, 5.307, 8.986], [6.983, 7.92, 10.523], [9.466, 9.543, 13.227], [7.725, 2.12, 12.994], [7.554, 7.388, 14.6], [0.245, 10.005, 6.476], [3.974, 2.765, 24.532], [2.897, 10.095, 20.027], [9.101, 3.483, 17.27], [1.532, 2.764, 24.592], [10.045, 3.026, 18.942], [2.682, 4.513, 24.167], [9.182, 8.013, 22.578], [2.111, 4.354, 17.162], [0.093, 6.263, 23.068], [9.223, 9.768, 24.528], [6.345, 4.733, 18.976], [3.488, 7.704, 19.213], [2.173, 9.783, 15.811], [6.059, 9.703, 21.039], [0.551, 2.874, 20.964], [9.222, 2.768, 24.53], [6.781, 2.766, 24.585], [2.681, 1.013, 24.166], [6.462, 1.016, 22.767], [8.58, 6.357, 17.378], [7.928, 4.515, 24.159], [4.891, 2.921, 18.908], [1.532, 9.762, 24.591], [0.095, 2.765, 23.062], [9.184, 1.022, 22.574], [9.274, 8.178, 18.016], [1.572, 1.014, 20.419], [1.041, 3.409, 15.927], [3.03, 2.474, 20.112], [1.031, 4.366, 18.871], [2.681, 8.012, 24.168], [8.54, 9.095, 19.684], [2.113, 4.369, 20.661], [5.343, 6.266, 23.058], [6.458, 4.516, 22.768], [7.928, 8.014, 24.16], [5.819, 6.232, 21.009], [5.693, 6.899, 15.057], [3.934, 1.016, 22.58], [3.678, 3.175, 17.332], [6.782, 6.266, 24.584], [3.975, 9.768, 24.538], [7.356, 7.93, 20.737], [3.933, 8.019, 22.581], [4.969, 6.381, 18.973], [7.931, 1.016, 24.158], [1.21, 1.014, 22.776], [0.097, 9.763, 23.061], [1.134, 6.117, 20.997], [7.321, 4.618, 20.795], [3.667, 4.875, 19.449], [5.344, 2.765, 23.059], [5.613, 0.978, 19.11], [8.954, 9.547, 16.746], [8.004, 1.92, 14.535], [1.208, 4.516, 22.781], [1.534, 6.263, 24.598], [3.977, 6.266, 24.534], [0.448, 9.89, 21.03], [6.782, 9.766, 24.586], [0.732, 8.121, 18.293], [0.431, 1.306, 18.769], [9.179, 4.521, 22.575], [3.93, 4.519, 22.578], [9.223, 6.265, 24.539], [8.382, 3.002, 20.066], [1.21, 8.01, 22.779], [4.702, 9.604, 19.322], [5.343, 9.766, 23.062], [7.442, 4.571, 17.198], [4.492, 5.887, 13.862], [6.459, 8.016, 22.769], [5.896, 2.896, 20.942], [4.494, 9.56, 17.46], [1.589, 8.141, 20.315], [0.041, 0.807, 15.638], [8.381, 6.229, 20.427], [6.692, 5.04, 15.476], [1.933, 6.106, 16.328], [8.043, 3.631, 12.361], [10.134, 5.507, 15.088], [4.894, 3.175, 15.086], [2.831, 8.045, 16.963], [7.225, 1.068, 20.606], [4.91, 6.491, 16.98], [4.296, 8.448, 15.103], [8.259, 7.869, 12.71], [6.592, 0.232, 16.311], [6.275, 2.856, 17.336], [4.401, 3.944, 12.361]]}, "structure_after_r2SCAN": {"cell_angstrom": [10.5, 10.5, 30.0], "elements": "O O O O O Si Si O O O O O O O Si O O Si O O O Si Si Si Si O O Si O O O Si O Si O O O O O O O Si O O O Si O Si O O Si Si O O Si O Si O O Si Si O O O Si O Si O O Si O Si O O O O Hf Hf O Hf Hf O O O O O O O O Hf O O Hf Hf O Hf O Hf Hf O O O Hf O Hf Hf O Hf O Hf O O O O Hf O Hf Hf O Hf O Hf O Hf O O O O O O O O O O O O O O O Hf Hf Hf O O O O Dy Ba O O O O Ba Ba Dy Dy O O Dy Ba O O", "tags": "000100001100000111100001011101001111100100100110101111101101001110011110211212212211111222212122211111211222112122121222111211122212112221212112111111111111111111", "positions_angstrom": [[8.595, 2.858, 5.402], [7.49, 2.323, 7.712], [4.572, 2.184, 7.996], [5.998, 8.418, 12.707], [8.938, 7.068, 8.653], [7.246, 3.088, 6.303], [4.482, 1.883, 6.407], [7.182, 4.684, 6.585], [8.726, 1.21, 12.074], [2.342, 9.755, 10.851], [0.291, 10.341, 8.066], [3.583, 8.041, 5.95], [9.866, 8.601, 6.36], [5.073, 6.066, 6.514], [10.054, 2.414, 6.004], [10.506, 4.383, 11.55], [2.366, 5.584, 12.387], [3.955, 2.58, 9.411], [3.369, 4.126, 9.762], [5.875, 2.416, 5.723], [7.478, 7.368, 6.551], [3.532, 6.531, 6.554], [8.811, 2.454, 8.634], [3.621, 10.094, 14.834], [6.568, 6.095, 7.088], [8.747, 3.676, 9.674], [4.735, 9.208, 10.258], [4.826, 2.474, 11.981], [2.935, 6.519, 8.074], [4.614, 6.647, 11.308], [10.207, 0.818, 5.666], [3.209, 9.513, 6.537], [3.175, 1.122, 9.562], [9.886, 0.063, 12.052], [0.861, 0.766, 12.295], [3.46, 1.577, 12.159], [8.957, 1.136, 9.473], [2.65, 5.409, 5.74], [6.499, 6.269, 8.709], [5.215, 2.484, 10.423], [4.184, 0.282, 6.162], [2.167, 3.931, 6.281], [1.33, 5.967, 10.041], [8.343, 9.506, 8.179], [10.048, 2.59, 7.614], [7.702, 6.724, 9.68], [6.154, 2.0, 12.776], [9.527, 10.202, 9.076], [8.265, 5.813, 10.904], [0.786, 3.398, 5.578], [4.005, 5.602, 12.452], [2.424, 0.271, 12.149], [9.821, 9.674, 10.603], [2.958, 9.859, 13.341], [0.91, 5.771, 11.653], [2.064, 4.099, 7.915], [3.394, 9.976, 9.637], [6.335, 8.428, 19.217], [1.741, 9.798, 5.942], [8.938, 4.311, 11.148], [8.673, 8.107, 7.384], [3.147, 9.31, 8.14], [10.45, 6.774, 12.451], [4.539, 0.889, 14.937], [5.458, 8.096, 11.249], [3.262, 2.797, 5.876], [2.335, 5.307, 8.986], [7.007, 7.924, 10.521], [9.534, 9.543, 13.217], [7.797, 2.172, 13.02], [7.658, 7.541, 14.59], [0.245, 10.005, 6.476], [4.16, 3.198, 24.68], [3.06, 10.5, 20.206], [9.233, 3.789, 17.422], [1.719, 3.198, 24.741], [10.202, 3.425, 19.1], [2.868, 4.947, 24.315], [9.368, 8.447, 22.726], [2.263, 4.742, 17.291], [0.28, 6.696, 23.216], [9.409, 10.202, 24.677], [6.503, 5.127, 19.089], [3.643, 8.103, 19.339], [2.301, 10.057, 15.811], [6.21, 10.114, 21.182], [0.723, 3.297, 21.108], [9.408, 3.201, 24.679], [6.967, 3.199, 24.734], [2.867, 1.447, 24.314], [6.648, 1.449, 22.916], [8.738, 6.677, 17.473], [8.114, 4.948, 24.308], [5.024, 3.325, 19.036], [1.718, 10.195, 24.739], [0.281, 3.199, 23.21], [9.371, 1.455, 22.723], [9.407, 8.492, 18.176], [1.74, 1.431, 20.583], [1.177, 3.818, 16.064], [3.19, 2.894, 20.241], [1.171, 4.783, 18.999], [2.867, 8.446, 24.316], [8.69, 9.485, 19.811], [2.267, 4.798, 20.786], [5.53, 6.699, 23.206], [6.644, 4.949, 22.917], [8.115, 8.448, 24.308], [5.977, 6.661, 21.138], [5.788, 7.099, 15.073], [4.12, 1.449, 22.729], [3.828, 3.552, 17.441], [6.968, 6.7, 24.732], [4.161, 10.201, 24.686], [7.495, 8.354, 20.876], [4.119, 8.453, 22.73], [5.137, 6.785, 19.074], [8.117, 1.449, 24.306], [1.396, 1.448, 22.925], [0.283, 10.196, 23.21], [1.291, 6.543, 21.135], [7.47, 5.039, 20.925], [3.826, 5.282, 19.563], [5.53, 3.199, 23.208], [5.732, 1.381, 19.287], [9.087, 9.826, 16.87], [8.076, 2.022, 14.571], [1.394, 4.95, 22.929], [1.72, 6.696, 24.747], [4.163, 6.699, 24.683], [0.613, 10.319, 21.173], [6.968, 10.2, 24.734], [0.876, 8.506, 18.424], [0.619, 1.724, 18.905], [9.365, 4.955, 22.724], [4.116, 4.953, 22.726], [9.409, 6.698, 24.688], [8.548, 3.418, 20.238], [1.396, 8.443, 22.928], [4.845, 10.006, 19.46], [5.529, 10.2, 23.211], [7.572, 4.878, 17.309], [4.556, 6.018, 13.91], [6.646, 8.45, 22.918], [6.05, 3.331, 21.086], [4.575, 9.994, 17.6], [1.747, 8.568, 20.445], [0.181, 1.166, 15.881], [8.524, 6.652, 20.533], [6.771, 5.288, 15.59], [2.116, 6.491, 16.453], [8.101, 3.669, 12.358], [10.318, 6.024, 15.228], [5.039, 3.39, 15.174], [2.983, 8.424, 17.102], [7.35, 1.506, 20.751], [5.097, 6.872, 17.086], [4.457, 8.705, 15.208], [8.315, 7.913, 12.654], [6.697, 0.432, 16.385], [6.419, 3.179, 17.479], [4.482, 4.016, 12.415]]}, "notes_on_the_results": {"known_limit": "Where our DFT code holds a lanthanide's 4f shell in the core, it uses pslibrary's PAW files with an added f projector. That projector was set by agreement with VASP, so a repeat in VASP isn't wholly independent. "}, "run_times": ["melt and quench of 2 cells with the learned potential PET-MAD, 64 runs (162 atoms): 2,044 to 5,319 s each on 4 vCPUs (AMD EPYC, Intel Xeon).", "r²SCAN relaxation in our DFT code, 128 runs (162 atoms): 120 to 1,355 s each on 16 vCPUs (AMD EPYC, Intel Xeon).", "HSE06 single point in our DFT code, 4 runs (162 atoms): 487 to 841 s each on 16 vCPUs (AMD EPYC)."]}